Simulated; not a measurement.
{"formula": "C3H6O2", "space_group": "P2_1/c", "property": "refractive index and optical absorption", "method": {"name": "r²SCAN+rVV10 by independent particles, moved to HSE06's gap, without excitons, local fields, phonons or spin–orbit coupling", "program": "dft", "known_error": "In our tests on three crystals of molecules or rare-gas atoms the refractive index was 6 to 9% too high, partly because their relaxed cells are denser than the measured ones."}, "notes": ["Local fields, which are strong in a molecule or a molecular ion, would lower the index most along its bonds, and can halve the birefringence, though they hardly changed a carbonate's.", "The onsets rest on HSE06's gap, which is too narrow in such crystals, and leave out excitons, which lower a real edge and so take back much of that error, or reverse it. In our two tests, that gap lay 0.3 and 0.4 eV above the measured edge of absorption.", "Coordinates of k are in the reciprocal axes of the conventional cell.", "The remaining notes are on the crystal's structure and ground state.", "In a crystal of molecules, the gap in r²SCAN+rVV10 was typically 35 to 45% narrower than by G₀W₀ in our tests."], "structure": {"cell": {"a": 3.803, "b": 8.885, "c": 10.681, "beta": 88.33}, "sites": [["C", "4e", 0.0683, 0.0844, 0.1431], ["C", "4e", 0.2135, 0.1849, 0.2441], ["C", "4e", 0.3308, 0.1013, 0.3569], ["H", "4e", -0.0218, 0.1522, 0.0653], ["H", "4e", 0.0166, 0.2335, 0.7776], ["H", "4e", 0.1523, 0.5171, 0.3209], ["H", "4e", 0.2682, 0.0066, 0.1065], ["H", "4e", 0.4091, 0.6201, 0.9925], ["H", "4e", 0.4339, 0.2535, 0.2092], ["O", "4e", 0.261, 0.5323, 0.8764], ["O", "4e", 0.4864, 0.6834, 0.0657]], "relaxed_in": "r²SCAN+rVV10", "starting_structure": "a measured one from the Crystallography Open Database"}, "values": {"refractive_index_at_long_wavelengths": 1.54, "electronic_permittivity": 2.38, "refractive_index_at_589_nm": 1.56, "refractive_index_at_589_nm_by_polarisation": {"at 35° from a": 1.48, "at 34° from c": 1.57, "along b": 1.61}, "birefringence_at_long_wavelengths": 0.13, "birefringence_at_589_nm": 0.136, "abbe_number": 69, "onset_of_direct_absorption_at_1_per_μm_eV": 7.0, "onset_above_band_gap_eV": 0.21, "onset_of_direct_absorption_at_10_per_μm_eV": 8.15, "direct_absorption_at_589_nm_per_μm": 0, "efficiency_of_an_ideal_solar_cell_0.5_μm_thick_by_direct_absorption_percent": 0.0}, "ground_state": {"method": "r²SCAN+rVV10", "program": "dft", "energy_above_hull_meV_per_atom": 90, "magnetic_order": "none"}, "notes_on_the_results": {"notes": ["Every transition is moved up by 1.32 eV, which makes the least direct gap 6.88 eV, as in HSE06. The band gap in HSE06 is 6.80 eV, and without phonons nothing is absorbed between the two.", "The transition across r²SCAN+rVV10's least direct gap, at the zone-boundary point k = (0.5, 0, 0), is forbidden or nearly so: its Kane energy 2|p|²/m is under 0.01 eV. The first transition at that point whose mean Kane energy is 1 eV or more lies 1.28 eV higher.", "Some polarisation reaches 1 per μm at 6.97 eV, and at 7.18 eV all of them do, a spread of 0.21 eV. The first polarisation lies along b and the last nearly perpendicular to the bc plane, 90° apart.", "Up to 14 eV, the mean ε₂, smoothed by 0.1 eV, has peaks of 0.25 at 7.5 eV and 3.5 at 8.5 eV.", "The remaining notes are on the crystal's structure and ground state.", "Its volume ends 10% smaller than in the measured structure from which it began. The calculation leaves out thermal and zero-point expansion."]}, "run_times": {"this_property": ["HSE06 single point with band energies (44 atoms, 20 k-points, bands at 7 k-points): 14 s on 16 vCPUs (AMD EPYC).", "r²SCAN+rVV10 single point with independent-particle optics (44 atoms, 48 k-points, 161 bands, k·p interpolation between the k-points): 28 s on 16 vCPUs (AMD EPYC).", "r²SCAN+rVV10 single point with independent-particle optics (44 atoms, 48 k-points, 1 k-point for the optics, 72 empty bands): 16 s on 16 vCPUs (AMD EPYC).", "Together these used 15 vCPU-minutes."]}}